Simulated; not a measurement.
{"formula": "SrPdIn4", "space_group": "Cmcm", "property": "dilute substitutional solute", "of": {"solute": "Si"}, "method": {"name": "r²SCAN supercell, relaxed in a fixed cell and corrected for its strain", "program": "dft", "known_error": "In pure non-magnetic metals, plain r²SCAN missed 22 measured heats of solution by 0.13 eV on average and up to 0.5, 32 changes of volume by 0.6 Å³ and up to 3.8, with transition metals' the worst, and 18 bindings with a vacancy by 0.07 eV and up to 0.2, and all three heats at saturation were 0.3 to 0.7 eV too high; no compound was checked."}, "notes": ["One atom of Si took the place of one of In or Pd or Sr in a supercell of 48 atoms that repeats every 11.0 Å, and the atoms were relaxed in the fixed cell. Each of five unlike sites was calculated.", "An element's sites are numbered in the order in which the structure lists them."], "structure": {"cell": {"a": 4.583, "b": 17.196, "c": 7.516}, "sites": [["Sr", "4c", 0, 0.3766, 0.25], ["Pd", "4c", 0, 0.7251, 0.25], ["In", "4a", 0, 0, 0], ["In", "4c", 0, 0.5697, 0.25], ["In", "8f", 0, 0.1851, 0.0511]], "relaxed_in": "r²SCAN", "starting_structure": "a calculated one from the Materials Project"}, "values": {"replaces": "In", "site": ["In", "8f", 0, 0.1851, 0.0511], "heat_of_solution_from_its_element_eV": 0.39, "chemical_potential_of_the_replaced_atom_for_that_heat_from_its_element_eV": -0.16, "heat_of_solution_at_saturation_eV": 0.39, "change_of_volume_Å3_per_solute_atom": -8.8}, "ground_state": {"method": "r²SCAN", "program": "dft", "energy_above_hull_meV_per_atom": 2, "magnetic_order": "none"}, "notes_on_the_results": {"notes": ["Its heat of solution on In3 is 0.39 eV, counted from Si (space group Fd-3m). That is for the growth of the host that favours the solute most, with a chemical potential, counted from the element at 0 K, of −0.16 eV for In, in equilibrium with solid Pd₂In₃ from the Materials Project and solid Pd₃In₇ from the Materials Project. The heat would be 0.65 eV on In2, 0.74 eV on Pd, 0.97 eV on In1 and 2.10 eV on Sr, in the growth that favours each. None of the compounds of Si that were calculated would form first in that growth, so the heat at saturation is the same. The higher the heat at saturation, the less dissolves.", "With the Si on In3, relaxing moves the nearest atoms: 3 Pd by 0.22 Å inwards on average; 2 In by 0.02 Å inwards. The Si ends 0.25 Å off the site, and as nearest neighbours has 3 Pd at 2.46 to 2.52 Å, 4 In at 2.93 to 3.43 Å and 3 Sr at 3.36 Å. By the cell's stress and the host's bulk modulus, each atom of Si would shrink the crystal by 8.8 Å³, or 36% of a mean atom's volume. This state has no moments, and no run started with one on the solute.", "On In2 the Si would change the volume by −7.9 Å³, and has 1 Pd at 2.38 Å and 4 In at 3.11 Å. On Pd it would change the volume by +6.6 Å³, and has 7 In at 2.77 to 2.91 Å. On In1 it would change the volume by −7.0 Å³, and has 8 In at 3.08 to 3.82 Å and 4 Sr at 3.60 Å. On Sr it would change the volume by −7.5 Å³, ends 1.03 Å off the site, and has 2 Pd at 2.61 Å and 4 In at 2.89 to 3.12 Å.", "No site between the atoms was calculated. Each cell was relaxed again after the Si had been pushed 0.3 Å off its place, so that no symmetry could hold it. That gained no more than 0.02 eV. A lower form may still have been missed. Zero-point motion and the entropy of vibrations are left out."]}, "run_times": {"this_property": ["Choice of a supercell: 3 s on 16 vCPUs (AMD EPYC).", "r²SCAN single point (12 atoms, 560 k-points): 5.7 min on 4 vCPUs (AMD EPYC).", "r²SCAN single point, 12 runs: from 41 s (12 atoms, 560 k-points) to 6.4 min (48 atoms, 140 k-points) on 16 vCPUs, summing to 24 min.", "r²SCAN relaxation in a fixed cell, 15 runs (48 atoms, 18 k-points): from 28 s (4 steps) to 2.6 min (5 steps) on 16 vCPUs, summing to 19 min.", "Together these used 12 vCPU-hours.", "Its runs, timed or not, include those on the perfect crystal, but not any shared ones behind its elements' energies and its competing phases."]}}